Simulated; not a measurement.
{"title": "the dangling bond of (*Ge)(*GeH)₂Ge• taking Br from Br₂, on Ge(110), with one H on each top Ge atom", "sort": "a dangling bond's halogenation", "process": "chemical etching, by neutral molecules or atoms in a vacuum, with no ions, light or solvent", "equation": "(*Ge)(*GeH)₂Ge• + Br₂(g) → (*Ge)(*GeH)₂GeBr + Br(g)", "notation": "A star marks an atom that is bound to the rest of the solid, a dot a dangling bond, and (g) one molecule or atom in the gas.", "surface": "Ge(110), with one H on each top Ge atom. On the reacting Ge atom, H was taken off, which leaves a dangling bond.", "molecules": ["Br₂, bromine"], "series": [{"series": "A dangling bond takes a halogen from a molecule (the surface: Ge(110), with one H on each top Ge atom; the site: 1; the atom's end groups: none; the atom's bonds to the solid: 3)", "what_changes": "the etchant", "here": "Br₂"}, {"series": "A dangling bond takes a halogen from a molecule (the etchant: Br₂; the atom's end groups: none; the atom's bonds to the solid: 3)", "what_changes": "the surface and its site", "here": "Ge(110), with one H on each top Ge atom; site 1; (*Ge)(*GeH)₂Ge"}], "method": {"slab": "The slab was cut from the bulk crystal, with 5 atomic layers and an H-capped back. The lowest layer and its H are held. For this record DFT relaxed all but the 24 held atoms of the slab's 83 (Ge₆₀H₂₃), in a periodic cell of 12.00 by 11.31 Å at 90° (1.36 nm²) that is 27.5 Å high. The cell's sides and the held atoms' places were set beforehand, with our DFT code, another plane-wave PAW code.", "dft": "Plane-wave PAW DFT in VASP 6.6.1, with a cutoff of 500 eV, a 2×2 mesh of k-points shifted from Γ by 0.5 and 0.5 of a step, Gaussian smearing of 0.01 eV and a dipole correction. Each gas is one molecule in a box, at the same cutoff. The PAW datasets are VASP's Br_GW, Ge_GW, Ge_d and H_GW, whose projectors are applied in real space on slabs. Of an element's two, the one with the d shell as valence is for its atoms in the bonds that the search named, those that leave, those bound to N, O or F before the step, and a gas's. Structures were converged on r²SCAN+rVV10's own forces, to 0.045 eV/Å unless a doubt says otherwise, by our optimiser, in which a learned potential only chooses the next point. Each energy is then a single point from a fresh start, with its total moment held at a whole number. Where a closed shell on a slab had orbitals that polarise easily, or a narrow gap, a start with opposed moments was tried too, and a triplet if that won, if the gap was narrow or, in r²SCAN+rVV10, if one atom had filled and empty levels close together. A molecule with a small gap was tried at other total moments. Other methods began from r²SCAN+rVV10's moments, and on a slab kept an open shell's total. The lowest state is given, and that search can miss a lower one. The values in HSE06-D3(BJ), rev-vdW-DF2 and RPBE are such single points on r²SCAN+rVV10's structures, and not those methods' own minima or saddles. RPBE has no dispersion term, so can put a state that dispersion binds, as it does a large adsorbed molecule, far too high. Short launches in RPBE start each run, seed its spins, and print the charges of r²SCAN+rVV10's orbitals, which they then hold still. Their energies and forces, of which VASP can warn, aren't used. HSE06's exact exchange is on VASP's coarser grid (PRECFOCK = Fast), which by an estimate puts about 1% of such cases off by 0.02 to 0.05 eV, or over 10% of a small value.", "search": "Paths were searched with the potential PET-MAD (PET-MAD-S 1.6, learned from r²SCAN without spin), with D3(BJ) added. From 1 choice of reacting atoms it relaxed 112 poses with the bonds half made, tried to climb from 18 of them to saddles, and drove the bonds from 10 other starts, and found 12 paths, repeats included. One of the lowest paths was then tried in DFT. A lower path, or another reaction altogether, may exist. Any barrier between the gas and the path's start wasn't searched for in DFT. Beside those counts, a second search from 40 new starts, with another learned potential, offered DFT two further paths. The lowest product was also sought by a second search, from new starts.", "clusters": "A value “on a cluster” is the slab's in HSE06-D3(BJ), plus the named method's less HSE06-D3(BJ)'s on H13Br2Ge6, which is cut from each structure around the reacting atoms, with H on its 10 cut bonds. A gas is its own cluster. Those runs are PySCF's, all-electron and scalar-relativistic (X2C), with density fitting and no counterpoise correction. The functionals are in x2c-TZVPPall with added diffuse functions, and the VV10 and rVV10 terms are evaluated on densities that were converged without them. Whatever the cluster leaves out, such as most of a molecule's binding by dispersion, stays the hybrid's. As a test of the cut, the change from r²SCAN+rVV10 to HSE06-D3(BJ) in the reaction energy differs by 0.03 eV between cluster and slab, or 3% of that value. In six steps of deposition, ωB97M-V's values on a cluster lay a mean 0.07 eV (6%) from its values on the whole slab in our DFT code, mostly binding more, and 0.19 eV (25%) for one adsorption.", "zero_point_terms": "They are harmonic, from the vibrations of 8 atoms at and around the reacting bonds, with all the others held. DFT's are from central differences of 0.03 Å, which soften the turning of an X–H, so that a free H₂'s or HF's reads up to about 200i cm⁻¹. "}, "known_errors": ["For five abstractions of H from silanes and germane by H or Br atoms in the gas, whose measured activation energies are 0.03 to 0.22 eV, r²SCAN+rVV10 and HSE06-D3(BJ) gave no barrier, and CCSD(T) on r²SCAN+rVV10's paths was 67% too low, so all missed our mark. These checks, and any counts of repeated searches, are from calculations in our DFT code, another code. The quickest 26 of 28 steps that were searched afresh in both codes had the same sort of outcome, though in one a search found only a part of the path. Their r²SCAN+rVV10 barriers and other energies differed by a mean 0.018 eV (under 2%), and by at most 0.05 eV but for two reaction energies (0.13 and 0.28 eV), whose searches probably found different products. The other 2 weren't compared.", "In a random 44 steps with a whole barrier, a harder search from another seed moved that by a mean 0.04 eV (3%), and lowered no highest saddle by over 0.05 eV, but in two it found only a barrier 0.3 or 0.5 eV (5 or 48%) higher. Of eight with a partial or stray path, it lowered one by 1.05 eV (75% of those barriers' mean). Of 11 with no barrier, it gave a saddle in one. ", "Energies are electronic ones, extrapolated to no smearing, with no zero-point, thermal or entropy terms and no spin–orbit coupling. They hold for this slab and coverage, and the slab's size wasn't varied for this case."], "doubts": ["Semilocal DFT spreads an unpaired electron too widely, which usually lowers a radical's barriers, and can remove them.", "Spin–orbit coupling is left out. It would lower the freed halogen atom, so the reaction energy is too high, and more so for Br than for Cl."], "reacting_bonds": {"mechanism_searched": "The reacting Ge atom takes Br from the molecule, whose rest leaves as a radical.", "site_and_mechanism": "directly", "bonds_to_form": ["Ge49–Br84"], "bonds_to_break": ["Br84–Br85"]}, "outcome": "No barrier was found along this path. DFT followed it downhill to the reacted state. It starts 0.18 eV below the reactants apart, with the gas's nearest atom 4.0 Å from one of the surface's. The gas can also stay whole, as the adsorbed complex, and the barrier from that is unknown. The step's largest rise is from the path's end to the products apart.", "values": [{"quantity": "barrier from the path's start to its end", "definition": "No saddle was found, in r²SCAN+rVV10. The other methods didn't test that.", "eV": {"r²SCAN+rVV10": 0.0}}, {"quantity": "largest rise", "definition": "Each method's own largest rise from one state to a later one, between the reactants and the products, among the states that it calculated. In r²SCAN+rVV10 it's from the path's end to the products apart.", "eV": {"r²SCAN+rVV10": 0.66, "HSE06-D3(BJ)": 0.44, "rev-vdW-DF2": 0.92, "RPBE": 0.46, "ωB97M-V on a cluster": null}, "agreement": "The slab's 3 methods with dispersion span 0.48 eV, or 73% of r²SCAN+rVV10's value.", "zero_point_term_to_add_eV": {"r²SCAN+rVV10": -0.01}}, {"quantity": "adsorption energy", "definition": "The energy of the adsorbed complex less that of the reactants apart. It's negative where the gas binds, before it reacts. Only places near the reacting sites were searched.", "eV": {"r²SCAN+rVV10": -0.48, "HSE06-D3(BJ)": -0.49, "rev-vdW-DF2": -0.55, "RPBE": 0.03, "ωB97M-V on a cluster": -0.19}, "agreement": "The slab's 3 methods with dispersion agree on the sign, and span 0.07 eV, or 15% of r²SCAN+rVV10's value.", "zero_point_term_to_add_eV": {"r²SCAN+rVV10": 0.01}}, {"quantity": "reaction energy", "definition": "The energy of the products apart less that of the reactants apart. It's negative where the step releases energy. The surface after was relaxed from this path's end, and may not be in its lowest form.", "eV": {"r²SCAN+rVV10": -1.12, "HSE06-D3(BJ)": -1.2, "rev-vdW-DF2": -0.87, "RPBE": -0.62, "ωB97M-V on a cluster": -1.3}, "agreement": "The slab's 3 methods with dispersion agree on the sign, and span 0.33 eV, or 29% of r²SCAN+rVV10's value. RPBE, without dispersion, has the same sign as r²SCAN+rVV10.", "zero_point_term_to_add_eV": {"r²SCAN+rVV10": 0.01}}, {"quantity": "reaction energy before anything leaves", "definition": "The energy of the path's end less that of the reactants apart.", "eV": {"r²SCAN+rVV10": -1.78, "HSE06-D3(BJ)": -1.64, "rev-vdW-DF2": -1.79, "RPBE": -1.08, "ωB97M-V on a cluster": null}, "agreement": "The slab's 3 methods with dispersion agree on the sign, and span 0.15 eV, or 8% of r²SCAN+rVV10's value. RPBE, without dispersion, has the same sign as r²SCAN+rVV10.", "zero_point_term_to_add_eV": {"r²SCAN+rVV10": 0.01}}, {"quantity": "desorption energy of what leaves", "definition": "The energy of the products apart less that of the path's end. It includes the surface's relaxation afterwards, and no barrier to it was searched for.", "eV": {"r²SCAN+rVV10": 0.66, "HSE06-D3(BJ)": 0.44, "rev-vdW-DF2": 0.92, "RPBE": 0.46, "ωB97M-V on a cluster": null}, "agreement": "The slab's 3 methods with dispersion agree on the sign, and span 0.48 eV, or 73% of r²SCAN+rVV10's value. RPBE, without dispersion, has the same sign as r²SCAN+rVV10.", "zero_point_term_to_add_eV": {"r²SCAN+rVV10": -0.01}}], "notes": ["A separate search over sites and conformers found no product of this equation alone that lies more than 0.05 eV below this path's.", "ωB97M-V on a cluster gave no energy for the path's end. A closed shell or a doublet on the cluster can't stand for the slab's spin.", "HSE06-D3(BJ)'s values, and any that build on them, are less sure for the path's end, where r²SCAN+rVV10's gap is under 0.3 eV, since exact exchange on so few k-points can open a false gap."], "states": {"about": "All of these are r²SCAN+rVV10's, unless a key names another method. An atom's number is its place in the cell, and a bonded neighbour is any atom within about 1.3 times the sum of the covalent radii, which at a saddle can be a mere contact. Energies count from the surface before the step, with any arriving gas far away. Stiff vibrations are the harmonic ones above 1300 cm⁻¹, of the atoms around the reacting bonds alone. An atom's moment is that within its Voronoi cell. A slab's gap and edges are those of the whole thin slab at its k-points, surface states and underside included, so they aren't the material's own. Those points omit Γ, so they can overstate even the slab's gap, and serve only to compare states. Where a molecule has no bound empty level, its LUMO is a state of its box. The dipole is the whole cell's, and is positive where its positive end is on top. Bader's charges are left out where their basins were doubtful, and on a slab with covalent bonds between like atoms, where their signs can mislead. Hirshfeld's are on another scale, and are usually several times smaller. ", "in_order": [{"state": "the surface before the step", "is": "a minimum", "stiff_vibrations_per_cm": [2063, 2066], "bonded_neighbours_Å": {"Ge49": "Ge57 2.43, Ge55 2.43, Ge45 2.44"}, "hirshfeld_charges_e": {"Ge49": 0.01}, "moments_muB": {"cell": 1.0, "Ge49": 0.57}, "gap_eV": {"r²SCAN+rVV10": 0.81, "HSE06-D3(BJ)": 1.14}, "band_edges_from_the_vacuum_eV": {"r²SCAN+rVV10": {"highest_filled": -4.88, "lowest_empty": -4.07}, "HSE06-D3(BJ)": {"highest_filled": -5.04, "lowest_empty": -3.9}}, "dipole_e_Å": -0.03}, {"state": "the arriving gas", "is": "a molecule of Br₂", "lengths_Å": {"Br84–Br85": 2.29}, "bonded_neighbours_Å": {"Br84": "Br85 2.29", "Br85": "Br84 2.29"}, "hirshfeld_charges_e": {"Br84": 0.0, "Br85": 0.0}, "homo_lumo_gap_eV": {"r²SCAN+rVV10": 2.64, "HSE06-D3(BJ)": 3.7}}, {"state": "the adsorbed complex", "is": "a minimum off the path, the lowest that was found with the gas whole, which may lie at another site", "energy_eV": -0.48, "lengths_Å": {"Br84–Br85": 2.43, "Br84–H79": 1.87, "Br84–Ge56": 3.25}, "stiff_vibrations_per_cm": [2070, 2073], "bonded_neighbours_Å": {"Ge56": "H79 1.63, Ge50 2.43, Ge54 2.43, Ge37 2.44", "H79": "Ge56 1.63, Br84 1.87", "Br84": "H79 1.87, Br85 2.43", "Br85": "Br84 2.43"}, "hirshfeld_charges_e": {"Ge56": 0.07, "H79": -0.06, "Br84": 0.04, "Br85": -0.12}, "moments_muB": {"cell": 1.0, "Ge49": 0.54}, "gap_eV": {"r²SCAN+rVV10": 0.72, "HSE06-D3(BJ)": 1.14}, "dipole_e_Å": -0.42, "other_bonds_since_the_reactants": "H79–Br84 formed"}, {"state": "the path's start", "is": "no minimum, but the point from which DFT's free relaxation began, as the potential's search placed it", "energy_eV": -0.18, "lengths_Å": {"Ge49–Br84": 4.04, "Br84–Br85": 2.31}}, {"state": "the path's end", "is": "a minimum", "energy_eV": -1.78, "lengths_Å": {"Ge49–Br84": 2.35, "Br84–Br85": 3.28}, "stiff_vibrations_per_cm": [2082, 2084], "bonded_neighbours_Å": {"Ge49": "Br84 2.35, Ge57 2.44, Ge55 2.44, Ge45 2.44", "Br84": "Ge49 2.35", "Br85": "none"}, "hirshfeld_charges_e": {"Ge49": 0.08, "Br84": -0.05, "Br85": -0.27}, "moments_muB": {"cell": 1.0, "Br85": 0.4}, "gap_eV": {"r²SCAN+rVV10": 0.08, "HSE06-D3(BJ)": 0.16}, "dipole_e_Å": -0.92}, {"state": "the surface after the step", "is": "a minimum", "lengths_Å": {"Ge49–Br84": 2.36}, "stiff_vibrations_per_cm": [2073, 2076], "bonded_neighbours_Å": {"Ge49": "Br84 2.36, Ge57 2.43, Ge55 2.43, Ge45 2.45", "Br84": "Ge49 2.36"}, "hirshfeld_charges_e": {"Ge49": 0.09, "Br84": -0.11}, "gap_eV": {"r²SCAN+rVV10": 2.11, "HSE06-D3(BJ)": 2.46}, "band_edges_from_the_vacuum_eV": {"r²SCAN+rVV10": {"highest_filled": -5.2, "lowest_empty": -3.1}, "HSE06-D3(BJ)": {"highest_filled": -5.38, "lowest_empty": -2.93}}, "dipole_e_Å": -0.19}, {"state": "the leaving gas", "is": "an atom of Br", "bonded_neighbours_Å": {"Br85": "none"}, "hirshfeld_charges_e": {"Br85": 0.0}, "moments_muB": {"molecule": 1.0, "Br85": 1.0}}]}, "structures": {"about": "Positions in Å of the reacting groups and the atoms that hold them, with the vacuum along +z. The minima and saddles are r²SCAN+rVV10's. The slab is periodic in its plane, so two bonded atoms may be printed a cell apart.", "the path's start": "Ge45 6.00 0.03 13.30; Ge49 6.00 1.41 15.32; Ge55 4.01 2.81 15.24; Ge57 7.99 2.81 15.24; Br84 5.56 0.67 19.27; Br85 4.32 -0.53 20.81", "the path's end": "Ge45 6.01 -0.04 13.21; Ge49 6.00 1.47 15.13; Ge55 3.98 2.83 15.20; Ge57 8.02 2.83 15.20; Br84 6.01 0.16 17.08; Br85 5.99 -2.85 18.38"}, "run_times": ["search for the step's paths with the learned potential PET-MAD and D3(BJ) (85 atoms): 3,890 s on 16 vCPUs (AMD EPYC).", "starts for a second search with the learned potential PET-MAD and D3(BJ) (85 atoms): 260 s on 8 vCPUs (AMD EPYC).", "searches for saddles and their ends with a learned potential, and not DFT (85 atoms): 74 s on one shared H100.", "single points on a second search's paths with the learned potential PET-MAD and D3(BJ) (85 atoms): 74 s on 4 vCPUs (AMD EPYC).", "search for the lowest product with the learned potential PET-MAD and D3(BJ) (85 atoms): 129 s on 16 vCPUs (AMD EPYC).", "first guesses at the step's saddles with the learned potential PET-MAD and D3(BJ) (85 atoms): 231 s on 16 vCPUs (Intel Xeon).", "relaxations with a learned potential, and not DFT (84 atoms): 19 s on one shared H100.", "checks of the proposed structures with the learned potential PET-MAD and D3(BJ) (85 atoms): 21 s on 8 vCPUs (Intel Xeon).", "single points of a molecule or a capped cluster in HSE06-D3(BJ), ωB97M-V, r²SCAN+rVV10, in a triple-zeta basis, in PySCF, 3 runs (19 to 21 atoms): 147 to 1,279 s each on 16 vCPUs (AMD EPYC).", "single points of a molecule or a capped cluster in HSE06-D3(BJ), ωB97M-V, r²SCAN+rVV10, in a triple-zeta basis, in PySCF, 2 runs (1 to 2 atoms): 13 to 17 s each on 8 vCPUs (Intel Xeon)."]}